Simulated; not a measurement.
{"formula": "Ti4Ni3Ru", "space_group": "P4/mmm", "property": "relaxed structure and formation energy", "method": {"name": "r²SCAN", "program": "dft", "known_error": "On magnetic metals in our tests, it missed measured formation enthalpies by 0.08 eV per atom and volumes by 2% on average. Its competing phases and elements may have used any of our builds. Put on one zero, their energies agreed within 0.13 meV per atom in nine of ten, but about one magnetic run in fifty ended in another state."}, "notes": ["A learned potential took the relaxation's first steps, and DFT finished it. No distortion of lower symmetry was looked for, except any that an order of spins or orbitals brings, so the crystal may be unstable against one.", "The hull is built from a list of measured and predicted phases of these elements, in the same method. Most of those were relaxed by a learned potential and then loosely by DFT, which in a few left the potential's cell as it was.", "In our tests the cohesive energies of 22 transition metals missed by 0.4 eV per atom on average, and a compound carries its elements' errors in proportion.", "The states at the Fermi level are averaged over about 0.1 eV.", "A label such as Ni1 counts that element's sites, in the structure's order.", "The formation energy is relative to ω-Ti (lower in r²SCAN than its usual form), ferromagnetic fcc Ni and hcp Ru.", "Our list of phases has no other structure of this formula, so none was compared.", "r²SCAN can give a metal moments that are too large, or that the real one lacks, and can choose the wrong order."], "values": {"formation_energy_eV_per_atom": -0.442, "energy_above_hull_meV_per_atom": 68, "cohesive_energy_eV_per_atom": 5.32, "band_gap_eV": 0.0, "states_at_fermi_level_per_eV_per_atom": 0.78, "unenhanced_sommerfeld_coefficient_mJ_per_K2_per_mol_of_atoms": 1.84, "density_g_per_cm3": 7.11, "volume_Å3_per_atom": 13.68, "magnetic_order": "antiferromagnetic", "kind_of_order_is_decided_in_this_method": true, "net_moment_μB_per_formula_unit": 0.0, "dimensions_of_bonding": 3, "is_polar": false, "nearest_neighbours_Å": {"Ti–Ni": 2.6, "Ti–Ru": 2.62}, "neighbours": {"Ti": "6 Ni (4 at 2.60 and 2 at 2.62 Å), 2 Ru at 2.62 Å and 6 Ti (1 at 2.91, 1 at 2.99 and 4 at 3.05 Å)", "Ni1": "8 Ti at 2.60 Å and 6 Ni (2 at 2.95 and 4 at 3.05 Å)", "Ni2": "8 Ti at 2.62 Å, 2 Ni at 2.95 Å and 4 Ru at 3.05 Å", "Ni3": "8 Ti at 2.60 Å, 2 Ru at 2.95 Å and 4 Ni at 3.05 Å", "Ru": "8 Ti at 2.62 Å and 6 Ni (2 at 2.95 and 4 at 3.05 Å)"}, "lowest_mixture_of_other_formulas": [{"formula": "TiNi", "space_group": "Cmcm", "share_of_atoms": 0.75, "formation_energy_eV_per_atom": -0.4, "structure_is_from": "the Materials Project"}, {"formula": "TiRu", "space_group": "Pm-3m", "share_of_atoms": 0.25, "formation_energy_eV_per_atom": -0.839, "structure_is_from": "the Materials Project"}], "energy_above_that_mixture_meV_per_atom": 68}, "structure": {"cell": {"a": 4.307, "c": 5.902}, "sites": [["Ti", "4i", 0, 0.5, 0.2463], ["Ni", "1a", 0, 0, 0], ["Ni", "1b", 0, 0, 0.5], ["Ni", "1c", 0.5, 0.5, 0], ["Ru", "1d", 0.5, 0.5, 0.5]], "relaxed_in": "r²SCAN", "before_relaxation": {"source": "a calculated one from the Alexandria database", "space_group": "P4/mmm", "cell": {"a": 4.268, "c": 6.114}, "sites": [["Ti", "4i", 0, 0.5, 0.2472], ["Ni", "1a", 0, 0, 0], ["Ni", "1b", 0, 0, 0.5], ["Ni", "1c", 0.5, 0.5, 0], ["Ru", "1d", 0.5, 0.5, 0.5]]}}, "run_times": {"relaxation_and_ground_state": ["The learned potential PET-OMat, first guess at the structure, which DFT may not use (8 atoms): 9 s on 4 vCPUs (AMD EPYC).", "r²SCAN single point, 10 runs: from 9 s (8 atoms, 392 k-points, light settings) to 47 s (16 atoms, 196 k-points, spin-polarised, light settings) on 4 vCPUs (AMD EPYC), summing to 3.5 min.", "r²SCAN single point, 8 runs (spin-polarised): from 18 s (16 atoms, 384 k-points) to 42 s (16 atoms, 256 k-points, light settings) on 16 vCPUs, summing to 4.0 min.", "r²SCAN relaxation, 3 runs (spin-polarised): from 12 s (8 atoms, 768 k-points, 4 steps) to 84 s (32 atoms, 192 k-points, 4 steps) on 16 vCPUs (AMD EPYC), summing to 1.9 min.", "r²SCAN single point with band energies (16 atoms, 384 k-points, bands at 121 k-points, spin-polarised): 30 s on 16 vCPUs (AMD EPYC).", "Together these used 2.0 vCPU-hours."]}}